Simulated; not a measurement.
{"formula": "Ti3Rh2Si3", "space_group": "Cmcm", "property": "electric field gradients and quadrupole couplings", "method": {"name": "r²SCAN", "program": "dft", "known_error": "In our tests on 74 crystals, 83 quadrupole couplings of various elements lay typically 10% from the measured ones, and within 25% four times in five, though small ones can be far off."}, "notes": ["The gradients are for atoms at rest. Vzz is the tensor's principal value of largest size. A coupling is the size of eQVzz/h, for the isotope's tabulated quadrupole moment Q (Stone, IAEA, INDC(NDS)-0833, 2021). A site's number counts its element's sites in the structure's order."], "caution": "Some of these results are doubtful; see the notes after them.", "structure": {"cell": {"a": 3.77, "b": 10.037, "c": 12.42}, "sites": [["Ti", "4c", 0, 0.1449, 0.25], ["Ti", "8f", 0, 0.433, 0.1167], ["Rh", "8f", 0, 0.275, 0.5867], ["Si", "4c", 0, 0.8552, 0.25], ["Si", "8f", 0, 0.1008, 0.0447]], "relaxed_in": "r²SCAN", "starting_structure": "a guess, made by putting other elements into a known structure and scaling its cell"}, "values": {"sites": {"Ti1": {"Vzz_1e21_V_per_m2": -4.21, "asymmetry": 0.01, "Vzz_axis": "along c (towards a neighbouring Si)", "isotope": "49Ti", "quadrupole_coupling_size_MHz": 25.1, "highest_NQR_line_MHz": 5.38}, "Ti2": {"Vzz_1e21_V_per_m2": -1.1, "asymmetry": 0.49, "Vzz_axis": "at 48° to its shortest bond (to Si)", "isotope": "49Ti", "quadrupole_coupling_size_MHz": 6.55, "highest_NQR_line_MHz": 1.37}, "Rh": {"Vzz_1e21_V_per_m2": -1.74, "asymmetry": 0.09}, "Si1": {"Vzz_1e21_V_per_m2": 1.67, "asymmetry": 0.12}, "Si2": {"Vzz_1e21_V_per_m2": -1.46, "asymmetry": 0.75}}}, "ground_state": {"method": "r²SCAN", "program": "dft", "energy_above_hull_meV_per_atom": 53, "magnetic_order": "none"}, "notes_on_the_results": {"notes": ["At Rh, Si1 and Si2, a coarser mesh of k-points may change the gradient by up to a quarter, or by 0.04 × 10²¹ V/m² where it is small."]}, "run_times": {"this_property": ["r²SCAN single point with electric field gradients, 2 runs (16 atoms): 15 s (450 k-points) and 20 s (882 k-points) on 16 vCPUs."]}}